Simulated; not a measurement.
{"formula": "BaSm2ZnO5", "space_group": "Pnma", "property": "the electronic and static permittivities, Born charges and optical vibrations at Γ", "method": {"name": "the dielectric response, starting from the crystal as relaxed in HSE06", "program": "our DFT code", "run_in": "HSE06", "by_quantity": ["birefringence: HSE06, of the electrons alone, at long wavelengths; in size", "refractive index: HSE06, of the electrons alone, at long wavelengths"], "in_general": "Perturbation theory gives the electronic permittivity and, except in most magnets, the Born charges. Where it can't take the ground state's functional, another stands in. Harmonic vibrations give the ions' part. Against measurements, r²SCAN's electronic permittivity was typically 5% off (HSE06's 2%), at worst 31% high or 66% low, and the top frequency 3%. Across 120 crystals, r²SCAN's static permittivity was typically 4% off below 20, and 21% above. Our DFT code gives the electrons' response and force constants. A repeat uses VASP. Our own scripts take slopes where runs give only forces or Berry phases, impose symmetry and sum rules, find the modes, and apply Gonze and Lee's formulas.", "caveats": ["Our DFT code calculated the response to a field and the vibrations at Γ by perturbation theory in HSE06, for the relaxed crystal. The force constants come from a coarser k-mesh than usual, and are corrected by the change that r²SCAN shows between the two. The field's k-mesh was a little too coarse. So the response is corrected by two thirds of the change that r²SCAN shows from that mesh to a converged one, since HSE06's electronic permittivity changed by about that share in our tests.", "Our PAW files hold the 4f electrons of Sm in the core, as those of a trivalent ion, so its 4f moments and levels are left out unless a method treats that shell by name."]}, "values": {"electronic_permittivity": 4.07, "static_permittivity": 23.6, "refractive_index": 2.017, "birefringence": 0.024, "lowest_optical_vibration_at_Γ_in_cm⁻¹": 45, "highest_vibration_at_Γ_without_the_longitudinal_shift_in_cm⁻¹": 592, "highest_vibration_at_Γ_with_the_longitudinal_shift_in_cm⁻¹": 595}, "structure": {"cell": {"a": 12.546, "b": 5.798, "c": 7.217}, "sites": [["Ba", "4c", 0.0991, 0.25, 0.0766], ["Sm", "4c", 0.2079, 0.25, 0.6177], ["Sm", "4c", 0.4254, 0.25, 0.8981], ["Zn", "4c", 0.3503, 0.25, 0.3086], ["O", "4c", 0.4017, 0.25, 0.5674], ["O", "8d", 0.066, 0.506, 0.6669], ["O", "8d", 0.2247, 0.0045, 0.3524]], "relaxed_in": "HSE06", "starting_structure": "a measured one from the Crystallography Open Database"}, "notes_on_the_results": {"notes": ["Our DFT code calculated the response to a field and the vibrations at Γ by perturbation theory in HSE06, for the relaxed crystal. The force constants come from a coarser k-mesh than usual, and are corrected by the change that r²SCAN shows between the two. The field's k-mesh was a little too coarse. So the response is corrected by two thirds of the change that r²SCAN shows from that mesh to a converged one, since HSE06's electronic permittivity changed by about that share in our tests. Uncorrected, its mean is 4.03.", "Electronic permittivity ε∞, with the ions held: 4.12 along a, 4.07 along b and 4.02 along c, with a mean of 4.07. Well below the gap and above the vibrations, the mean gives a refractive index of 2.017, and the birefringence is 0.024.", "Born charges in e, as means over directions, with their range over an element's sites: Ba +2.77, Sm +3.78 to +3.87, Zn +2.13, O −2.55 to −2.47.", "Static permittivity, with the ions free and the cell held: 21.3 along a, 28.8 along b and 20.7 along c, with a mean of 23.6. Of the 19.5 that the ions add to the mean, 3.26 comes from the vibration at 64 cm⁻¹ (kinetic energy 63% O and 28% Ba), 2.18 from that at 293 cm⁻¹ (79% O and 12% Zn) and 2.05 from that at 201 cm⁻¹ (88% O). The lowest vibration that adds 0.1 or more is at 62 cm⁻¹ (77% Ba and 19% Sm), and adds 0.59. The polar vibrations' mean frequency, weighted by what each adds and taken over inverse squares, is 106 cm⁻¹.", "Optical vibrations at Γ, without the longitudinal shift, run from 45 to 592 cm⁻¹, and number 105. The lowest one's kinetic energy is 41% Sm, 27% Ba and 27% O, and the highest one's 99% O. With the field that a long polar wave brings, the highest frequency in any direction is 595 cm⁻¹."]}, "run_times": {"this_calculation": ["Our DFT code, HSE06 DFPT Γ-point phonons with their ground state (36 atoms, 8 k-points): 42 min on 32 vCPUs (Intel Xeon).", "Our DFT code, r²SCAN DFPT Γ-point phonons with their ground state, 2 runs (36 atoms): 16 min (16 k-points) and 16 min (8 k-points) on 16 vCPUs (Intel Xeon).", "Our DFT code, HSE06 single point (36 atoms, 6 k-points): 72 s on 16 vCPUs (AMD EPYC).", "Our DFT code, HSE06 DFPT permittivity and Born charges with their ground state (36 atoms, 6 k-points): 11 min on 16 vCPUs (AMD EPYC).", "Our DFT code, r²SCAN DFPT permittivity and Born charges with their ground state, 2 runs (36 atoms): 2.2 min (6 k-points) and 7.9 min (16 k-points, 72-point k-mesh for the field's response in a reduced basis) on 16 vCPUs.", "Together these used 37 vCPU-hours."]}}